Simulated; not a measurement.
{"formula": "V3S", "space_group": "I-42m", "property": "orbital make-up of the electronic states", "method": {"name": "r²SCAN, with Löwdin's projections of the states", "program": "our DFT code", "known_error": "In our tests on 61 crystals, our DFT code and VASP agreed within 0.05 eV on a centre and 1 point on a share nine times in ten, but another choice of orbitals often changes a share by 10 to 60% of itself, and typically moves a centre by 0.1 eV, or by 0.3 for an early metal's d and 0.7 for a metal's p."}, "notes": ["Our DFT code projects the states on free atoms' orbitals, made orthogonal by Löwdin's method, and our own script averages over energy, so counts and shares are approximate.", "A shell's centre is the mean energy of the middle 80% of its filled states, over all its element's atoms, and its marks are the means around their 10% and 90% points. Its count includes its share of the bonds, so a formally empty shell has one too.", "Energies are from the Fermi level, and states are counted down to −17 eV. A shell may have gaps between its marks, so its centre is a mean and needn't be a level. Weight in a distant band can pull a mark far out, and the centre too.", "Densities of states are of both spins, and are converged to about 5%, except beside narrow peaks and in dips. Those at the Fermi level are averaged over about 0.1 eV, so beside a steep edge they take in its tail.", "The rest of the states lies in shells that aren't named, such as most elements' outer s, or in no orbital, as between the atoms. Most metals' empty p shells aren't projected on, so their neighbours' counts and shares take in part of that weight.", "The remaining notes are on the crystal's structure and ground state.", "A real form can lie above another if it is made at high pressure or temperature. DFT can also misrank two forms, as r²SCAN puts rutile above anatase, and hcp Co above bcc."], "structure": {"cell": {"a": 9.399, "c": 4.523}, "sites": [["V", "8f", 0.3578, 0, 0], ["V", "8i", 0.0914, 0.0914, 0.2382], ["V", "8i", 0.2002, 0.2002, 0.7402], ["S", "8g", 0.2882, 0, 0.5]], "relaxed_in": "r²SCAN", "starting_structure": "a measured one from the Crystallography Open Database"}, "values": {"filled_shells": {"V 3d": {"electrons_per_atom": 4.1, "centre_eV": -1.79, "lower_mark_eV": -5.2, "upper_mark_eV": -0.4}, "S 3p": {"electrons_per_atom": 4.4, "centre_eV": -6.91, "lower_mark_eV": -8.0, "upper_mark_eV": -5.2}}, "states_at_the_fermi_level_per_eV_per_atom": 0.76, "mean_states_per_eV_per_atom_in_ranges_from_the_fermi_level": {"−1.5 to 0 eV": 0.95, "−0.3 to 0 eV": 0.92, "0 to 0.3 eV": 0.53, "0 to 1.5 eV": 0.93}, "shares_at_the_fermi_level_percent": {"V 3d": 93, "S 3p": 1, "the rest": 5}, "states_at_the_fermi_level_per_eV_per_atom_of_its_element": {"V 3d": 0.94, "S 3p": 0.039}}, "ground_state": {"method": "r²SCAN", "program": "our DFT code", "energy_above_hull_meV_per_atom": 43, "magnetic_order": "none"}, "notes_on_the_results": {"notes": ["Within 1.5 eV of the Fermi level the density of states, per eV and atom and averaged over about 0.1 eV, is highest (1.55) at the upper end of that range. Within 1.5 eV of the Fermi level it is lowest (0.40) at +0.25 eV.", "The remaining notes are on the crystal's structure and ground state.", "Another structure of this formula, one from the Materials Project in space group P4_2/nbc, lies 12 meV per atom below the crystal."]}, "run_times": {"this_property": ["Our DFT code, r²SCAN single point with density of states (16 atoms, 9×9×9 k-mesh, 16×16×16 k-mesh for the density of states): 69 s on 16 vCPUs (AMD EPYC)."]}}